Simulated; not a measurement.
{"formula": "La3Bi2Se", "space_group": "P-3m1", "property": "orbital make-up of the electronic states", "method": {"name": "r²SCAN+rVV10, with Löwdin's projections of the states", "program": "our DFT code", "known_error": "In our tests on 61 crystals, our DFT code and VASP agreed within 0.05 eV on a centre and 1 point on a share nine times in ten, but another choice of orbitals often changes a share by 10 to 60% of itself, and typically moves a centre by 0.1 eV, or by 0.3 for an early metal's d and 0.7 for a metal's p."}, "notes": ["Our DFT code projects the states on free atoms' orbitals, made orthogonal by Löwdin's method, and our own script averages over energy, so counts and shares are approximate.", "A shell's centre is the mean energy of the middle 80% of its filled states, over all its element's atoms, and its marks are the means around their 10% and 90% points. Its count includes its share of the bonds, so a formally empty shell has one too.", "Energies are from the Fermi level, and states are counted down to −12 eV, or −17 for La 5d, Bi 6s, Bi 6p and Se 4p. A shell may have gaps between its marks, so its centre is a mean and needn't be a level. Weight in a distant band can pull a mark far out, and the centre too.", "Densities of states are of both spins, and are converged to about 5%, except beside narrow peaks and in dips. Those at the Fermi level are averaged over about 0.1 eV, so beside a steep edge they take in its tail.", "The rest of the states lies in shells that aren't named, such as most elements' outer s, or in no orbital, as between the atoms. Most metals' empty p shells aren't projected on, so their neighbours' counts and shares take in part of that weight.", "The d shell of La is wide enough to take in part of the neighbours' states, so its weight in the filled states and at the Fermi level can be too high.", "The f shell of La is empty in the free atom, so its count is mixed in from other states, and its weight in the filled states and at the Fermi level depends much on the projection.", "These states are calculated without spin–orbit coupling, which would split Bi 6p and Se 4p."], "values": {"filled_shells": {"La 5d": {"electrons_per_atom": 2.0, "centre_eV": null, "lower_mark_eV": null, "upper_mark_eV": -0.7}, "La 4f": {"electrons_per_atom": 0.2, "centre_eV": -1.81, "lower_mark_eV": -4.5, "upper_mark_eV": -0.2}, "Bi 6s": {"electrons_per_atom": 1.6, "centre_eV": -10.67, "lower_mark_eV": -10.9, "upper_mark_eV": -10.5}, "Bi 6p": {"electrons_per_atom": 3.7, "centre_eV": -2.15, "lower_mark_eV": -3.1, "upper_mark_eV": -1.4}, "Se 4p": {"electrons_per_atom": 4.5, "centre_eV": -4.3, "lower_mark_eV": -4.7, "upper_mark_eV": -3.4}}, "states_at_the_fermi_level_per_eV_per_atom": 0.36, "mean_states_per_eV_per_atom_in_ranges_from_the_fermi_level": {"−1.5 to 0 eV": 0.26, "−0.3 to 0 eV": 0.32, "0 to 0.3 eV": 0.43, "0 to 1.5 eV": 1.05}, "shares_at_the_fermi_level_percent": {"La 5d": 70, "La 4f": 14, "Bi 6p": 9, "Se 4p": 2, "the rest": 5}, "states_at_the_fermi_level_per_eV_per_atom_of_its_element": {"La 5d": 0.5, "La 4f": 0.097, "Bi 6s": 0.003, "Bi 6p": 0.096, "Se 4p": 0.041}}, "structure": {"cell": {"a": 4.565, "c": 11.129}, "sites": [["La", "1a", 0, 0, 0], ["La", "2d", "1/3", "2/3", 0.3482], ["Bi", "2d", "1/3", "2/3", 0.8245], ["Se", "1b", 0, 0, 0.5]], "relaxed_in": "r²SCAN+rVV10", "starting_structure": "a calculated one from the Open Quantum Materials Database"}, "ground_state": {"method": "r²SCAN+rVV10", "program": "our DFT code", "energy_above_hull_meV_per_atom": 16, "magnetic_order": "none"}, "notes_on_the_results": {"notes": ["Part of La 5d lies far down, among the s bands, which pull its lower mark down to −7.9 eV, and can pull its centre too, which comes out at −2.62 eV, so neither is given as a value.", "Within 1.5 eV of the Fermi level the density of states, per eV and atom and averaged over about 0.1 eV, is highest (5.59) at the upper end of that range. Within 1.5 eV of the Fermi level it is lowest (0.077) at −0.80 eV."]}, "run_times": {"this_property": ["Our DFT code, r²SCAN+rVV10 single point with density of states (6 atoms, 324 k-points, 1,734-point k-mesh for the density of states): 18 s on 16 vCPUs (AMD EPYC)."]}}